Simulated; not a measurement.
{"formula": "EuVO2(SeO3)2", "space_group": "P-1", "property": "Mössbauer parameters", "of": {"nucleus": "151Eu"}, "method": {"name": "r²SCAN", "program": "dft", "known_error": "In our tests its isomer shifts missed 26 measured ones by 1.3 mm/s on average, of a range of 14."}, "notes": ["The parameters are for atoms at rest. Velocities are for the γ ray of 21.54 keV. The coupling is eQVzz, for the ground level's tabulated quadrupole moment Q of +903 mb (Stone, IAEA, INDC(NDS)-0833, 2021). A site's number counts its element's sites in the structure's order.", "The isomer shift is against EuF₃, from the density at the nucleus by a straight line that is fitted to the measured shifts of 26 sites. It spreads the shifts of Eu(II) about half as widely again as they are measured. For Eu(III) it has held only in oxides and a fluoride. Beside Cl and Br, r²SCAN left that ion partly divalent, and its shift 4 mm/s too low. We haven't compared this nucleus's calculated couplings with measured ones.", "Spin–orbit coupling is left out, which can move the gradients at and beside Eu. In our tests it moved some heavy elements' by next to nothing, and Bi's in Bi₂Se₃ by over half.", "The gradients are those of the magnetic state, whose order, uneven filling of the orbitals or slight distortion can give a site a gradient or an asymmetry that the structure's symmetry forbids.", "The remaining notes are on the crystal's structure and ground state.", "r²SCAN puts Eu's filled 4f levels too high, which narrows the gap of a compound of divalent Eu or closes it, and its volume can be 5% too small. It also binds trivalent Eu too weakly, by about 0.6 eV for each Eu atom beyond its usual error, in our test against measurement.", "Beside the open 4f shell of trivalent Ce, Eu or Yb, the gap in r²SCAN usually opens at the 4f levels, and was 4 to 8 times too narrow in our tests on five oxides.", "r²SCAN can choose the wrong magnetic order, or give one to a crystal that really has none."], "caution": "The crystal's structure or ground state is in some doubt; see the notes after the results.", "structure": {"cell": {"a": 6.766, "b": 7.085, "c": 13.534, "alpha": 89.16, "beta": 89.13, "gamma": 89.83}, "sites": [["Eu", "2i", 0.0765, 0.2493, 0.4315], ["Eu", "2i", 0.3765, 0.7536, 0.3631], ["V", "2i", 0.3665, 0.4658, 0.8844], ["V", "2i", 0.3892, 0.9827, 0.8833], ["Se", "2i", 0.0282, 0.2432, 0.1494], ["Se", "2i", 0.1057, 0.2419, 0.6607], ["Se", "2i", 0.2093, 0.7473, 0.0915], ["Se", "2i", 0.4518, 0.7449, 0.638], ["O", "2i", 0.0247, 0.5798, 0.396], ["O", "2i", 0.0251, 0.7545, 0.7302], ["O", "2i", 0.0339, 0.9224, 0.4008], ["O", "2i", 0.1021, 0.564, 0.8944], ["O", "2i", 0.1069, 0.9466, 0.8913], ["O", "2i", 0.2086, 0.7552, 0.2143], ["O", "2i", 0.2918, 0.746, 0.5419], ["O", "2i", 0.3011, 0.2405, 0.5804], ["O", "2i", 0.3038, 0.2507, 0.9259], ["O", "2i", 0.3613, 0.9384, 0.0594], ["O", "2i", 0.3631, 0.5554, 0.068], ["O", "2i", 0.3821, 0.0811, 0.3941], ["O", "2i", 0.3823, 0.4288, 0.3936], ["O", "2i", 0.406, 0.4316, 0.7672], ["O", "2i", 0.4254, 0.0516, 0.7694], ["O", "2i", 0.4338, 0.7499, 0.8818]], "relaxed_in": "r²SCAN", "starting_structure": "a measured one from the Crystallography Open Database"}, "values": {"sites": {"Eu1": {"isomer_shift_mm_per_s": 0.5, "quadrupole_coupling_mm_per_s": null}, "Eu2": {"isomer_shift_mm_per_s": 0.8, "quadrupole_coupling_mm_per_s": null}}, "mean_isomer_shift_mm_per_s": 0.6}, "ground_state": {"method": "r²SCAN", "program": "dft", "energy_above_hull_meV_per_atom": 0, "magnetic_order": "ferromagnetic", "kind_of_order_is_decided_in_this_method": false}, "notes_on_the_results": {"notes": ["At Eu1 the calculation gives a quadrupole coupling eQVzz of +6.04 mm/s, from Vzz = +4.81 at 43° to its shortest bond (to O) and η = 0.12, with Vzz in 10²¹ V/m².", "At Eu2 the calculation gives a quadrupole coupling eQVzz of −11.13 mm/s, from Vzz = −8.85 towards a neighbouring O and η = 0.87, with Vzz in 10²¹ V/m².", "No quadrupole coupling is given as a value, since the f shell isn't half full, and this calculation can't be relied on for which of its orbitals are filled.", "No hyperfine field is given, since in our tests at Eu and Gd its contact part was 3 to 8 times the whole measured field.", "The remaining notes are on the crystal's structure and ground state.", "The crystal's relaxation began in space group P2_1/m with 48 atoms in the primitive cell, and didn't keep that symmetry.", "Its Eu has a moment of about 6 μB, which marks it as trivalent, or nearly so. The real trivalent ion has no moment in its ground state, since its orbital moment, which is left out here, cancels its spin. r²SCAN also puts its one empty majority-spin 4f level at or just above the Fermi level, which closes any real gap or makes it far too narrow.", "The magnetic order is undecided, since an order that lay near or below parallel spins in rougher runs has no final run on this structure."]}, "run_times": {"this_property": ["r²SCAN single point with electric field gradients (96 atoms, 32 k-points, spin-polarised): 42 min on 16 vCPUs (AMD EPYC)."]}}